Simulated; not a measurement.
{"formula": "Rb2YPuSe4", "space_group": "P2/m", "property": "magnetic ground state among collinear orders", "method": {"name": "r²SCAN+rVV10", "program": "dft", "known_error": "On compounds of Ce, Yb and the actinides in our tests, it told rightly whether a magnet has a net moment or is an antiferromagnet in 29 of 41, and gave moments to 30 of 43 that have no magnetic order."}, "notes": ["The moments are spins alone, and a site's is that within a sphere whose radius is about 0.4 of its atom's shortest bond.", "A label such as Se2 counts that element's sites, in the structure's order.", "The values with spin–orbit coupling rest on a further run, with no atom moved and the spins started along c. All the others leave it out. A small change in an actinide's spin doesn't show that the coupling matters little.", "A partly filled 5f shell has several states in r²SCAN, and a calculation can end in one that is up to 0.1 eV per atom above the lowest, with another gap and another ranking of the magnetic orders.", "The moments on plutonium are the spins alone, without the orbital moment, which opposes the spin and is usually as large or larger. The real moments on plutonium, and their order, may be quite different, or they may vanish. With five 5f electrons plutonium's real moment is about 1 μB at most, and with six it is zero, so a larger spin here doesn't mean a larger real moment.", "r²SCAN puts the filled 5f levels of plutonium too high and the empty ones too low, so the real gap may be much wider than r²SCAN's."], "caution": "Some of these results are doubtful; see the notes after them.", "values": {"magnetic_order": "ferromagnetic", "kind_of_order_is_decided_in_this_method": false, "net_moment_μB_per_formula_unit": 5.0, "magnetisation_T": 0.24, "site_moments_μB": {"Pu": 4.82, "Se2": -0.04}, "with_spin_orbit": {"sizes_of_spin_moments_μB": {"Pu": 4.64}, "net_spin_moment_μB_per_formula_unit": 4.85}, "without_it_on_the_same_k_points": {"sizes_of_spin_moments_μB": {"Pu": 4.82}, "net_spin_moment_μB_per_formula_unit": 5.0}, "list_of_orders": [{"order": "spins opposed in all of the Pu–Pu pairs at 4.28 Å, all at 7.36 Å and none at 8.25 Å", "energy_meV_per_magnetic_atom": -0.4}, {"order": "spins opposed in all of the Pu–Pu pairs at 4.28 Å, none at 7.36 Å and all at 8.25 Å", "energy_meV_per_magnetic_atom": -0.2}, {"order": "spins opposed in none of the Pu–Pu pairs at 4.28 Å, none at 7.36 Å and all at 8.25 Å", "energy_meV_per_magnetic_atom": -0.1}, {"order": "spins opposed in all of the Pu–Pu pairs at 4.28 Å, all at 7.36 Å and all at 8.25 Å", "energy_meV_per_magnetic_atom": -0.1}, {"order": "parallel spins", "energy_meV_per_magnetic_atom": 0}]}, "structure": {"cell": {"a": 7.361, "b": 4.277, "c": 8.246, "beta": 107.38}, "sites": [["Rb", "1a", 0, 0, 0], ["Rb", "1e", 0.5, 0.5, 0], ["Y", "1f", 0, 0.5, 0.5], ["Pu", "1g", 0.5, 0, 0.5], ["Se", "2m", 0.2282, 0, 0.6981], ["Se", "2n", 0.2623, 0.5, 0.3009]], "relaxed_in": "r²SCAN+rVV10", "starting_structure": "a calculated one from the Alexandria database"}, "ground_state": {"method": "r²SCAN+rVV10", "program": "dft", "energy_above_hull_meV_per_atom": 1}, "notes_on_the_results": {"notes": ["By their coarse meshes of k-points, the list's energies can be several meV off.", "The lowest orders that were compared lie within 1 meV per magnetic atom of each other, so in this method the crystal would order only below about 10 K, if at all, unless other pairs of spins couple more strongly.", "The magnetic order is undecided, since the lowest states are too close to rank with confidence. One of them has opposed spins and no net moment, and the values are for another.", "No state is clearly lower than this one, of those found from eight collinear starts. The list's distances and energies, per Pu, are from rougher runs with fewer k-points, on the structure relaxed from parallel spins. With the two compared states relaxed and with the full k-points, the lowest of them lies 0.2 meV per Pu below this state, which is too little to count. The gap depends on the order: in r²SCAN+rVV10 and on the same k-points, another state, with opposed spins and no net moment, has a gap that is 0.35 eV wider. In the rougher runs, an opposed order at −0.2 meV per Pu has a gap in r²SCAN+rVV10 that is 0.41 eV wider than parallel spins'. The list leaves out further states, from 0.0 up."]}}